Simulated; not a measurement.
{"property": "hyperfine couplings of a paramagnetic defect, as ESR and ENDOR would see them", "host": "wurtzite ZnO", "formula": "ZnO", "defect": "N on a site of O next to N on a site of O", "symbol": "N_O–N_O", "charge": 1, "spin_S": "1/2", "method": "Every coupling is calculated by DFT, and not measured, in the plane-wave PAW program VASP 6.6.1 (a patched build), with the tensors as in Szász, Hornos, Marsman and Gali (Phys. Rev. B 88, 075202). Each is under its method's name: the screened hybrid HSE06; DD-PBE0, an unscreened hybrid with a share of 1/ε∞ = 0.229 of exact exchange (with ε∞ from r²SCAN in our DFT code); the meta-GGA r²SCAN; or the GGA PBEsol. With less exact exchange a trapped carrier tends to spread further. The cell has 140 sites, on r²SCAN's lattice from our DFT code, with one mean-value k-point, a cutoff of 400 eV and the PAW files N, O and Zn_GW. The starting structure and the spin came from an earlier search over sites, shapes and spins, in r²SCAN and HSE06 in our DFT code. HSE06 relaxed it at that spin, aiming at forces under 0.05 eV/Å. Each method was then made self-consistent at that one structure and spin, from HSE06's orbitals. To show the one k-point's error, which is probably smaller in the hybrids, PBEsol was also run on a 2×2×2 Monkhorst–Pack mesh. The contact term includes VASP's perturbative term for the core's polarisation at N and O, which VASP finds with a GGA's potential in every method. It leaves out the frozen core's polarisation at Zn. The calculation is scalar-relativistic, with no spin–orbit coupling, and so has no g shift and no orbital term. It has no vibrations either. Nuclear spins, moments and abundances are from EasySpin's table, after Stone (IAEA INDC(NDS)-0658 and 0650). For Zn the quadrupole moment is from Stone's later table (INDC(NDS)-0833).", "lab_check": "For nuclei other than transition-metal guests' own, the method passed its check against 73 measured couplings of 45 centres: HSE06's median error in a coupling's size was 7%, with 65 within 30%. DD-PBE0's was 7%, r²SCAN's 10% and PBEsol's 19%. HSE06's median error in 16 measured quadrupole couplings' sizes was 8%, and 58 of 71 centres had the point group of their source's model. Signs weren't checked, and many of the measured values were read from abstracts or from others' tables. Another 8 measured centres have no finished calculation.", "known_error": "In tests in HSE06 on a few centres, the largest coupling of the atom with the most spin changed by up to 7% in a cell twice as large (5 centres, in SiC, AlN, Si₃N₄ and HfO₂), by up to 3% with a higher cutoff and finer grids (9 centres), and by under 1% when relaxed further (10). In the first two of those tests, weaker couplings changed by up to 11% and 6%. All of those were at the Γ point. For five more centres in smaller cells of InGaZnO₄, In₂O₃ and ZnO, three of them at a mean-value point, the higher cutoff and finer grids changed none by over 4%. In narrower gaps the spin reaches further, and the errors are larger: for Se⁺ in Si, in PBEsol, 512 sites on a mesh changed the nearest Si's coupling by about 20%, and a weaker one by over a factor of two. Each PAW file was tested on a few small radicals or free ions, against all-electron X2C in PySCF in the same functional, with the coupling's operator by our own code. Each isotope below has VASP's error in a for the worst test with s-like spin, and for the worst with pure p or d spin, whose a comes from polarisation alone, where there was such a test. Those errors are percentages of the all-electron HSE06 value, and a positive one lies on the side away from zero. With p or d spin, much of r²SCAN's and PBEsol's difference from HSE06 in a is this error in the core's treatment, so b and the atoms' spins compare the functionals more fairly. The field gradients weren't tested in that way. Quadrupole couplings of B, Zn, Ga, Ge and In may be somewhat off. Searching 61 defects again, with three times the random moves, found a lower state at 7 of their 183 stable charges (4%).", "definitions": "Couplings are for H = S·A·I, with the state's whole spin S, and include the sign of the isotope's magnetic moment. The isotropic part a is the contact term. The axial part b is half of the dipolar principal value of largest size, so an axial tensor has a + 2b along its axis and a − b across it. At g = 2, 28.0 MHz splits a line by 1 mT. Vzz is the electric field gradient's principal value of largest size, and η is |Vxx − Vyy|/|Vzz|. In the methods other than HSE06, b and Vzz are from the principal values whose axes lie nearest to HSE06's. An atom's spin is the net spin, in electrons, of all the space that is nearer to it than to any other atom, so a vacancy's is shared among its neighbours. The parts by angular momentum are those within its PAW sphere, which misses much of a diffuse orbital and can take in some of a neighbour's. Places are in Å from the defect's middle. They and the axes are in the Cartesian frame of the primitive cell below. A small v is a vacancy.", "notes": ["In the search this charge was never the lowest, at any Fermi level in the gap, so it would be seen only out of equilibrium, as after light or irradiation."], "structure_in_HSE06": {"in_words": "One N lies 0.62 Å from a 4-fold site of O, with 1 N at 1.18 Å and 2 Zn at 2.10 to 2.11 Å. One N lies 0.58 Å from a 4-fold site of O, with 1 N at 1.18 Å and 2 Zn at 2.10 to 2.16 Å. A 4-fold site of O is empty, 2.78 Å from the N and 3.60 Å from the N. Those two atoms are 1.18 Å apart. Of the host's other atoms, these have drawn together: Zn–Zn from 3.24 to 2.57 Å.", "atoms_as_element_x_y_z_spin": ["N -0.54 -0.43 0.32 0.35", "N -0.48 -1.41 -0.33 0.44", "Zn 1.30 0.53 0.64 0.03", "Zn 1.05 1.85 -1.80 0.00", "Zn -0.47 2.74 0.62 0.00", "Zn 2.55 2.77 0.59 0.02", "Zn -0.64 -3.22 0.71 0.02", "Zn -2.50 0.17 0.84 0.03", "Zn -0.54 -1.03 -2.45 0.02"]}, "spin_on_all_atoms_by_element": {"HSE06": {"N": 0.8, "O": 0.07, "Zn": 0.14}, "DD-PBE0": {"N": 0.79, "O": 0.07, "Zn": 0.14}, "r²SCAN": {"N": 0.76, "O": 0.09, "Zn": 0.16}, "PBEsol": {"N": 0.65, "O": 0.14, "Zn": 0.21}, "PBEsol on the mesh": {"N": 0.64, "O": 0.15, "Zn": 0.21}}, "isotopes": {"¹⁴N": {"I": "1", "γ/2π_MHz/T": 3.078, "Q_barn": 0.02044, "natural_abundance_percent": 99.632, "tests_on_radicals": {"with s-like spin": {"all_electron_a_in_HSE06_MHz": 127, "VASP's_error_percent": {"HSE06": 2, "r²SCAN": 13, "PBEsol": 5}}, "with pure p spin": {"all_electron_a_in_HSE06_MHz": 26.2, "VASP's_error_percent": {"HSE06": 6, "r²SCAN": 67, "PBEsol": 22}}, "VASP's_error_in_b_in_HSE06_percent": 3}}, "⁶⁷Zn": {"I": "5/2", "γ/2π_MHz/T": 2.669, "Q_barn": 0.122, "natural_abundance_percent": 4.1, "tests_on_radicals": {"with s-like spin": {"all_electron_a_in_HSE06_MHz": 577, "VASP's_error_percent": {"HSE06": -2, "r²SCAN": -1, "PBEsol": 0}}, "VASP's_error_in_b_in_HSE06_percent": 3}}, "¹⁷O": {"I": "5/2", "γ/2π_MHz/T": -5.774, "Q_barn": -0.0256, "natural_abundance_percent": 0.038, "tests_on_radicals": {"with s-like spin": {"all_electron_a_in_HSE06_MHz": -275, "VASP's_error_percent": {"HSE06": 3, "r²SCAN": 15, "PBEsol": 6}}, "with pure p spin": {"all_electron_a_in_HSE06_MHz": -58.8, "VASP's_error_percent": {"HSE06": 5, "r²SCAN": 69, "PBEsol": 19}}, "VASP's_error_in_b_in_HSE06_percent": 2}}}, "about_the_shells": "No symmetry was imposed on the runs. The approximate point group has those of the crystal's operations that keep the nearby atoms within 0.07 Å (0.2 Å in a flexible network, if its bonds match), and the main spins and their couplings within 15%, in HSE06 or on a mesh if one was run. Spins and tensors are averaged over it, since the supercell and its k-point often have less symmetry than the defect. Where they split like nuclei by more than that, the group found is too low. A shell is the nuclei of one element that lie about as far from the defect's middle and whose principal values match within about 5% of the largest, by symmetry or by chance. Its values are their mean, and its place, neighbours and axis are those of one of them. Only the defect's own atoms, those with the most spin and the most strongly coupled are given, and none that lies nearly as close to the defect's image in the next cell. The values are for one frozen structure, whose spin can be gathered on fewer atoms than ESR finds. A real centre that hops or tunnels between like distortions shows their average, and one on another of the host's sites may differ.", "approximate_point_group": "C1", "shells": [{"nucleus": "¹⁴N", "count": 1, "role": "the defect's own and the one with the most spin in HSE06", "place_Å": "-0.48 -1.41 -0.33", "neighbours": "1 N at 1.18 Å and 2 Zn at 2.10 to 2.16 Å", "spin_on_each_atom": {"HSE06": 0.443, "DD-PBE0": 0.44, "r²SCAN": 0.425, "PBEsol": 0.363, "PBEsol on the mesh": 0.354}, "spin_in_its_sphere_in_HSE06": {"s": 0.009, "p": 0.293}, "isotropic_a_MHz": {"HSE06": 10.5, "DD-PBE0": 9.79, "r²SCAN": 20.5, "PBEsol": 4.55, "PBEsol on the mesh": 4.7}, "core's_part_of_a_in_HSE06_MHz": -25.0, "axial_b_MHz": {"HSE06": 25.6, "DD-PBE0": 25.4, "r²SCAN": 24.7, "PBEsol": 20.1, "PBEsol on the mesh": 19.5}, "principal_values_in_HSE06_MHz": [61.7, -15.1, -15.0], "axis_of_b_in_HSE06": "0.83 0.33 -0.46", "quadrupole_coupling_eQVzz/h_MHz": {"HSE06": 5.02, "DD-PBE0": 4.99, "r²SCAN": 4.75, "PBEsol": 4.28, "PBEsol on the mesh": 4.23}, "η_in_HSE06": 0.05}, {"nucleus": "¹⁴N", "count": 1, "role": "the defect's own", "place_Å": "-0.54 -0.43 0.32", "from_the_nearest_atom_with_the_most_spin_Å": 1.18, "neighbours": "1 N at 1.18 Å and 2 Zn at 2.10 to 2.11 Å", "spin_on_each_atom": {"HSE06": 0.352, "DD-PBE0": 0.35, "r²SCAN": 0.33, "PBEsol": 0.287, "PBEsol on the mesh": 0.282}, "spin_in_its_sphere_in_HSE06": {"s": 0.006, "p": 0.227}, "isotropic_a_MHz": {"HSE06": 5.46, "DD-PBE0": 4.95, "r²SCAN": 13.1, "PBEsol": 1.94, "PBEsol on the mesh": 2.04}, "core's_part_of_a_in_HSE06_MHz": -19.7, "axial_b_MHz": {"HSE06": 21.2, "DD-PBE0": 21.1, "r²SCAN": 19.9, "PBEsol": 16.0, "PBEsol on the mesh": 15.8}, "principal_values_in_HSE06_MHz": [48.0, -16.9, -14.7], "axis_of_b_in_HSE06": "0.67 0.42 -0.61", "quadrupole_coupling_eQVzz/h_MHz": {"HSE06": 4.97, "DD-PBE0": 4.92, "r²SCAN": 4.59, "PBEsol": 3.99, "PBEsol on the mesh": 3.95}, "η_in_HSE06": 0.06}, {"nucleus": "⁶⁷Zn", "count": 1, "place_Å": "-2.50 0.17 0.84", "from_the_nearest_atom_with_the_most_spin_Å": 2.82, "neighbours": "3 O at 1.92 to 1.93 Å and 1 N at 2.11 Å", "spin_on_each_atom": {"HSE06": 0.025, "DD-PBE0": 0.025, "r²SCAN": 0.027, "PBEsol": 0.028, "PBEsol on the mesh": 0.028}, "spin_in_its_sphere_in_HSE06": {"s": 0.006, "p": 0.011, "d": 0.007}, "isotropic_a_MHz": {"HSE06": 26.0, "DD-PBE0": 26.6, "r²SCAN": 32.7, "PBEsol": 35.3, "PBEsol on the mesh": 33.5}, "axial_b_MHz": {"HSE06": 3.08, "DD-PBE0": 3.12, "r²SCAN": 3.26, "PBEsol": 3.1, "PBEsol on the mesh": 3.01}, "principal_values_in_HSE06_MHz": [32.2, 23.1, 22.7], "axis_of_b_in_HSE06": "0.90 -0.41 -0.14", "quadrupole_coupling_eQVzz/h_MHz": {"HSE06": 32.7, "DD-PBE0": 32.7, "r²SCAN": 32.4, "PBEsol": 33.3, "PBEsol on the mesh": 33.5}, "η_in_HSE06": 0.05}, {"nucleus": "⁶⁷Zn", "count": 1, "place_Å": "2.55 2.77 0.59", "from_the_nearest_atom_with_the_most_spin_Å": 5.25, "neighbours": "3 O at 1.95 to 2.00 Å and 1 Zn at 2.57 Å", "spin_on_each_atom": {"HSE06": 0.021, "DD-PBE0": 0.021, "r²SCAN": 0.022, "PBEsol": 0.019, "PBEsol on the mesh": 0.018}, "spin_in_its_sphere_in_HSE06": {"s": 0.007, "p": 0.005}, "isotropic_a_MHz": {"HSE06": 29.9, "DD-PBE0": 30.2, "r²SCAN": 37.3, "PBEsol": 36.4, "PBEsol on the mesh": 34.2}, "axial_b_MHz": {"HSE06": 0.86, "DD-PBE0": 0.86, "r²SCAN": 0.86, "PBEsol": 0.56, "PBEsol on the mesh": 0.55}, "principal_values_in_HSE06_MHz": [31.6, 29.1, 29.0], "axis_of_b_in_HSE06": "0.77 0.57 0.27", "quadrupole_coupling_eQVzz/h_MHz": {"HSE06": 10.2, "DD-PBE0": 10.3, "r²SCAN": 10.7, "PBEsol": 12.4, "PBEsol on the mesh": 12.5}, "η_in_HSE06": 0.62}, {"nucleus": "⁶⁷Zn", "count": 1, "place_Å": "-0.64 -3.22 0.71", "from_the_nearest_atom_with_the_most_spin_Å": 2.1, "neighbours": "3 O at 1.91 to 1.93 Å and 1 N at 2.10 Å", "spin_on_each_atom": {"HSE06": 0.024, "DD-PBE0": 0.024, "r²SCAN": 0.024, "PBEsol": 0.025, "PBEsol on the mesh": 0.025}, "spin_in_its_sphere_in_HSE06": {"s": 0.005, "p": 0.011, "d": 0.007}, "isotropic_a_MHz": {"HSE06": 18.7, "DD-PBE0": 19.0, "r²SCAN": 19.3, "PBEsol": 16.5, "PBEsol on the mesh": 20.3}, "axial_b_MHz": {"HSE06": 3.03, "DD-PBE0": 3.07, "r²SCAN": 3.03, "PBEsol": 3.14, "PBEsol on the mesh": 3.07}, "principal_values_in_HSE06_MHz": [24.7, 16.0, 15.3], "axis_of_b_in_HSE06": "-0.13 0.88 -0.46", "quadrupole_coupling_eQVzz/h_MHz": {"HSE06": 32.4, "DD-PBE0": 32.4, "r²SCAN": 32.5, "PBEsol": 32.6, "PBEsol on the mesh": 32.9}, "η_in_HSE06": 0.19}, {"nucleus": "¹⁷O", "count": 1, "place_Å": "-2.26 0.01 2.74", "from_the_nearest_atom_with_the_most_spin_Å": 3.82, "neighbours": "4 Zn at 1.92 to 1.98 Å", "spin_on_each_atom": {"HSE06": 0.016, "DD-PBE0": 0.017, "r²SCAN": 0.018, "PBEsol": 0.02, "PBEsol on the mesh": 0.021}, "spin_in_its_sphere_in_HSE06": {"s": 0.002, "p": 0.012}, "isotropic_a_MHz": {"HSE06": -15.3, "DD-PBE0": -15.6, "r²SCAN": -19.5, "PBEsol": -24.4, "PBEsol on the mesh": -21.7}, "core's_part_of_a_in_HSE06_MHz": 1.91, "axial_b_MHz": {"HSE06": -2.67, "DD-PBE0": -2.69, "r²SCAN": -2.82, "PBEsol": -2.55, "PBEsol on the mesh": -2.91}, "principal_values_in_HSE06_MHz": [-20.6, -12.6, -12.6], "axis_of_b_in_HSE06": "-0.54 0.20 0.82", "quadrupole_coupling_eQVzz/h_MHz": {"HSE06": 0.91, "DD-PBE0": 0.92, "r²SCAN": 0.9, "PBEsol": 0.8, "PBEsol on the mesh": 0.77}, "η_in_HSE06": 0.91}, {"nucleus": "⁶⁷Zn", "count": 1, "place_Å": "1.30 0.53 0.64", "from_the_nearest_atom_with_the_most_spin_Å": 2.81, "neighbours": "2 O at 1.98 to 2.00 Å, 1 N at 2.10 Å and 1 Zn at 2.57 Å", "spin_on_each_atom": {"HSE06": 0.033, "DD-PBE0": 0.034, "r²SCAN": 0.037, "PBEsol": 0.039, "PBEsol on the mesh": 0.037}, "spin_in_its_sphere_in_HSE06": {"s": 0.003, "p": 0.022, "d": 0.004}, "isotropic_a_MHz": {"HSE06": 10.9, "DD-PBE0": 11.5, "r²SCAN": 19.3, "PBEsol": 22.0, "PBEsol on the mesh": 22.2}, "axial_b_MHz": {"HSE06": 4.7, "DD-PBE0": 4.75, "r²SCAN": 4.97, "PBEsol": 4.91, "PBEsol on the mesh": 4.68}, "principal_values_in_HSE06_MHz": [20.3, 6.32, 6.1], "axis_of_b_in_HSE06": "0.86 0.41 0.31", "quadrupole_coupling_eQVzz/h_MHz": {"HSE06": 18.4, "DD-PBE0": 18.3, "r²SCAN": 17.2, "PBEsol": 17.4, "PBEsol on the mesh": 17.9}, "η_in_HSE06": 0.41}, {"nucleus": "⁶⁷Zn", "count": 1, "place_Å": "-0.54 -1.03 -2.45", "from_the_nearest_atom_with_the_most_spin_Å": 2.16, "neighbours": "3 O at 1.92 to 1.93 Å and 1 N at 2.16 Å", "spin_on_each_atom": {"HSE06": 0.017, "DD-PBE0": 0.017, "r²SCAN": 0.018, "PBEsol": 0.02, "PBEsol on the mesh": 0.02}, "spin_in_its_sphere_in_HSE06": {"s": 0.003, "p": 0.005, "d": 0.006}, "isotropic_a_MHz": {"HSE06": 11.3, "DD-PBE0": 11.6, "r²SCAN": 13.8, "PBEsol": 18.2, "PBEsol on the mesh": 17.8}, "axial_b_MHz": {"HSE06": 1.95, "DD-PBE0": 1.98, "r²SCAN": 1.97, "PBEsol": 2.08, "PBEsol on the mesh": 2.01}, "principal_values_in_HSE06_MHz": [15.2, 9.85, 8.85], "axis_of_b_in_HSE06": "0.33 -0.16 0.93", "quadrupole_coupling_eQVzz/h_MHz": {"HSE06": 35.1, "DD-PBE0": 35.2, "r²SCAN": 35.2, "PBEsol": 35.3, "PBEsol on the mesh": 35.4}, "η_in_HSE06": 0.19}], "agreement_between_methods": {"about": "Each is against HSE06. The overlap is 1 − Σ|s − s′|/Σ(|s| + |s′|) over all atoms, and is 1 where their spins are the same. The counts and the mean are over the shells above that have a principal value of 5 MHz or more in HSE06, and the mean is of the changes' sizes, in the principal value whose axis lies nearest to that of HSE06's largest. DD-PBE0 has nearly HSE06's share of exact exchange in this host, so their agreement is little test.", "DD-PBE0": {"overlap_of_the_atoms'_spins": 1.0, "shells_with_the_same_sign_of_a": "8 of 8", "same_strongest_shell": true, "mean_change_in_the_largest_principal_value_percent": 2}, "r²SCAN": {"overlap_of_the_atoms'_spins": 0.96, "shells_with_the_same_sign_of_a": "8 of 8", "same_strongest_shell": true, "mean_change_in_the_largest_principal_value_percent": 19}, "PBEsol": {"overlap_of_the_atoms'_spins": 0.85, "shells_with_the_same_sign_of_a": "8 of 8", "same_strongest_shell": true, "mean_change_in_the_largest_principal_value_percent": 32}}, "host_crystal": {"space_group": "P6_3mc", "primitive_cell_Å": ["3.2354 0.0000 0.0000", "-1.6177 2.8020 0.0000", "0.0000 0.0000 5.2115"], "supercell_matrix": [[2, 4, -1], [1, -3, -1], [-4, -3, -1]], "nearest_image_Å": 12.4}, "run_times": ["a rough start in PBEsol or PBEsol+U, an HSE06 relaxation, and the couplings in HSE06 and then in the three other methods, and in PBEsol on a mesh, in VASP (140 atoms): 13,987 s on 32 vCPUs (Intel Xeon)."]}